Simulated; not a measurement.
{"formula": "Cs", "space_group": "Im-3m", "property": "Bader charges", "method": {"name": "r²SCAN, with Bader's analysis of the density", "program": "our DFT code", "known_error": "In our tests on over 100 crystals, our DFT code's and VASP's mean charges of an element differed by 0.01 e in the median, and by about 0.3 e at most, in perchlorates, where our DFT code's match a calculation with all the electrons."}, "notes": ["A Bader charge is not an oxidation state: in a salt it's usually smaller, and in an alloy it also counts how the atoms share the space.", "Our own script averages the atoms' charges, and gives any maximum of the density on a bond between two like atoms of a non-metal or metalloid to those atoms.", "Electrons between the atoms, as in an electride, count as an atom's unless the density has a maximum there."], "structure": {"cell": {"a": 6.275}, "sites": [["Cs", "2a", 0, 0, 0]], "relaxed_in": "r²SCAN", "starting_structure": "a calculated one from the Materials Project"}, "values": {"mean_charges_e": {"Cs": 0.03}, "mean_basin_volumes_Å3": {"Cs": 120.1}, "electrons_outside_the_atoms_per_formula_unit": 0.03}, "ground_state": {"method": "r²SCAN", "program": "our DFT code", "energy_above_hull_meV_per_atom": 0, "magnetic_order": "none"}, "notes_on_the_results": {"notes": ["The density has maxima away from the nuclei, whose 0.03 electrons per formula unit belong to no atom.", "The basins leave out 3% of the cell, where the density is under 0.001 electrons per bohr³ or belongs to no atom.", "The remaining notes are on the crystal's structure and ground state.", "The crystal's relaxation began in space group Pnma with 4 atoms in the primitive cell, and ended within 0.03 Å of the higher symmetry of space group Im-3m."]}, "run_times": {"this_property": ["Our DFT code, r²SCAN single point with Bader charges (1 atom, 12×12×12 k-mesh): 10 s on 4 vCPUs (Intel Xeon)."]}}